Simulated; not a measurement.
{"series": "Li on Zn's site in different crystals", "what_changes": "the host, in order of its band gap", "about": "These values are gathered from the members' own records, and the series may have further members that aren't given here. A pair of members is compared in the methods that have both. The methods disagree on it if two put it in opposite orders, each by more than any stated margin, and it's otherwise too close to tell if one is within that margin. Signs are counted likewise. A percentage is null where the mean size is within the margin. Agreement between methods doesn't show that they're right.", "quantities": [{"quantity": "the donor level, at which it stops being positive, in eV below the conduction-band bottom", "methods_and_checks": ["Each member is one guest atom in a supercell at one k-point, corrected for the cell's size, and usually by a larger cell in r²SCAN, which in narrow gaps has four. With VASP its structures were searched for in PBEsol and relaxed in r²SCAN, with rVV10 where that is named. The hybrids HSE06 and DD-RSH-CAM, in our DFT code, start mainly from those and from each other's, and r²SCAN's levels are set against HSE06's band edges, so the three aren't independent. Spin–orbit coupling is left out. Where an element has several sites, members may be on different ones. A value that isn't settled is left out, and the members' own records have further doubts. On 104 measured levels r²SCAN was 14% of the gap off on average, which passed our mark. It missed on 3d metals on a site and in Ge. On 105 measured levels HSE06 was 13% of the gap off on average, which passed our mark. It missed on 3d metals on a site, on interstitials and in Ge. On 98 measured levels DD-RSH-CAM was 16% of the gap off on average, which passed our mark. It missed on 3d metals on a site, on interstitials, in Ge, on single acceptors, on interstitial hydrogen and on 3d metals. The tests of the method as it's run here weren't blind: the calculation, and our rules for which values count, were refined after results on those cases had been seen, though nothing was fitted to them. In earlier blind tests against measurement, all three passed our mark on hydrogen and missed it on single donors, and r²SCAN passed it on 3d metals and missed it on single acceptors. A level in the gap is never negative, so the tally of signs says nothing here."], "members": [{"member": "ZnO (P6_3mc)", "note": "None is counted, though there may be one, in r²SCAN and HSE06.", "DD-RSH-CAM": 3.18}, {"member": "ZnTe (F-43m)", "note": "None was found in each method."}, {"member": "ZnSe (F-43m)", "note": "It is (+1/−1) in DD-RSH-CAM. None was found in r²SCAN and HSE06.", "DD-RSH-CAM": 2.87}, {"member": "MgZn7Se8 (F-43m)", "note": "It is (+1/−1) in DD-RSH-CAM. None was found in r²SCAN.", "HSE06": 2.41, "DD-RSH-CAM": 2.81}, {"member": "Zn2SnO4 (P4_122)", "note": "It is (+1/−1) in HSE06. It isn't settled in r²SCAN.", "HSE06": 2.65, "DD-RSH-CAM": 3.23}, {"member": "MgZn3Se4 (P-43m)", "note": "It is (+1/−1) in DD-RSH-CAM. None is counted, though there may be one, in r²SCAN. It isn't settled in HSE06.", "DD-RSH-CAM": 2.87}, {"member": "Zn4SeS3 (P-43m)", "note": "It is (+1/−1) in DD-RSH-CAM. None is counted, though there may be one, in r²SCAN. It isn't settled in HSE06.", "DD-RSH-CAM": 3.19}, {"member": "MgZnSe2 (P-4m2)", "note": "It is (+1/−1) in DD-RSH-CAM. None is counted, though there may be one, in r²SCAN+rVV10. It isn't settled in HSE06.", "DD-RSH-CAM": 3.01}, {"member": "MgZnO2 (Pmc2_1)", "note": "None is counted, though there may be one, in r²SCAN.", "HSE06": 3.38, "DD-RSH-CAM": 4.21}, {"member": "ZnS (F-43m)", "note": "It is (+1/−1) in DD-RSH-CAM. None is counted, though there may be one, in r²SCAN.", "HSE06": 3.22, "DD-RSH-CAM": 3.54}], "agreement": {"margin": 0.05, "HSE06 against DD-RSH-CAM": {"on_each_member's_sign": {"agree": 4, "disagree": 0}, "on_each_pair's_order": {"agree": 6, "disagree": 0}, "mean_difference": -0.532, "mean_absolute_difference_as_percent_of_the_mean_size": 15.4, "mean_absolute_difference_in_changes_between_members_as_percent_of_their_mean_size": 37.9}}}, {"quantity": "the acceptor level, at which it turns negative, in eV above the valence-band top", "methods_and_checks": ["Each member is one guest atom in a supercell at one k-point, corrected for the cell's size, and usually by a larger cell in r²SCAN, which in narrow gaps has four. With VASP its structures were searched for in PBEsol and relaxed in r²SCAN, with rVV10 where that is named. The hybrids HSE06 and DD-RSH-CAM, in our DFT code, start mainly from those and from each other's, and r²SCAN's levels are set against HSE06's band edges, so the three aren't independent. Spin–orbit coupling is left out. Where an element has several sites, members may be on different ones. A value that isn't settled is left out, and the members' own records have further doubts. On 104 measured levels r²SCAN was 14% of the gap off on average, which passed our mark. It missed on 3d metals on a site and in Ge. On 105 measured levels HSE06 was 13% of the gap off on average, which passed our mark. It missed on 3d metals on a site, on interstitials and in Ge. On 98 measured levels DD-RSH-CAM was 16% of the gap off on average, which passed our mark. It missed on 3d metals on a site, on interstitials, in Ge, on single acceptors, on interstitial hydrogen and on 3d metals. The tests of the method as it's run here weren't blind: the calculation, and our rules for which values count, were refined after results on those cases had been seen, though nothing was fitted to them. In earlier blind tests against measurement, all three passed our mark on hydrogen and missed it on single donors, and r²SCAN passed it on 3d metals and missed it on single acceptors. A level in the gap is never negative, so the tally of signs says nothing here."], "members": [{"member": "ZnO (P6_3mc)", "note": "It rests on a trapped carrier's orbital in r²SCAN. It isn't settled in HSE06.", "r²SCAN": 0.37, "DD-RSH-CAM": 1.38}, {"member": "ZnInGaO4 (R3m)", "note": "It rests on a trapped carrier's orbital in r²SCAN. It isn't settled in HSE06 and DD-RSH-CAM.", "r²SCAN": 0.81}, {"member": "ZnTe (F-43m)", "note": "A hydrogen-like model gives it in each method.", "r²SCAN+rVV10": 0.07, "HSE06": 0.07, "DD-RSH-CAM": 0.07}, {"member": "ZnSe (F-43m)", "note": "It is (+1/−1) in DD-RSH-CAM. A hydrogen-like model gives it in r²SCAN and HSE06.", "r²SCAN": 0.11, "HSE06": 0.11, "DD-RSH-CAM": 0.21}, {"member": "MgZn7Se8 (F-43m)", "note": "It is (+1/−1) in DD-RSH-CAM. A hydrogen-like model gives it in r²SCAN and HSE06.", "r²SCAN": 0.13, "HSE06": 0.13, "DD-RSH-CAM": 0.39}, {"member": "Zn2SnO4 (P4_122)", "note": "It is (+1/−1) in HSE06. It rests on a trapped carrier's orbital in r²SCAN.", "r²SCAN": 0.87, "HSE06": 0.66, "DD-RSH-CAM": 1.92}, {"member": "MgZn3Se4 (P-43m)", "note": "It is (+1/−1) in DD-RSH-CAM. It rests on a trapped carrier's orbital in r²SCAN. It isn't settled in HSE06.", "r²SCAN": 0.4, "DD-RSH-CAM": 0.5}, {"member": "Zn4SeS3 (P-43m)", "note": "It is (+1/−1) in DD-RSH-CAM. It rests on a trapped carrier's orbital in r²SCAN. It isn't settled in HSE06.", "r²SCAN": 0.36, "DD-RSH-CAM": 0.52}, {"member": "MgZnSe2 (P-4m2)", "note": "It is (+1/−1) in DD-RSH-CAM. It rests on a trapped carrier's orbital in r²SCAN+rVV10. It isn't settled in HSE06.", "r²SCAN+rVV10": 0.53, "DD-RSH-CAM": 0.74}, {"member": "MgZnO2 (Pmc2_1)", "note": "It rests on a trapped carrier's orbital in r²SCAN.", "r²SCAN": 1.17, "HSE06": 0.67, "DD-RSH-CAM": 2.36}, {"member": "ZnS (F-43m)", "note": "It is (+1/−1) in DD-RSH-CAM. A hydrogen-like model gives it in HSE06. It rests on a trapped carrier's orbital in r²SCAN.", "r²SCAN": 0.21, "HSE06": 0.17, "DD-RSH-CAM": 0.55}], "agreement": {"margin": 0.05, "all methods": {"on_each_member's_sign": {"agree": 10, "disagree": 0}, "on_each_pair's_order": {"agree": 25, "disagree": 0, "too_close_to_tell": 9}}, "r²SCAN against DD-RSH-CAM": {"on_each_member's_sign": {"agree": 8, "disagree": 0}, "on_each_pair's_order": {"agree": 22, "disagree": 0, "too_close_to_tell": 6}, "mean_difference": -0.526, "mean_absolute_difference_as_percent_of_the_mean_size": 53.8, "mean_absolute_difference_in_changes_between_members_as_percent_of_their_mean_size": 59.2}, "HSE06 against DD-RSH-CAM": {"on_each_member's_sign": {"agree": 6, "disagree": 0}, "on_each_pair's_order": {"agree": 11, "disagree": 0, "too_close_to_tell": 4}, "mean_difference": -0.615, "mean_absolute_difference_as_percent_of_the_mean_size": 67.1, "mean_absolute_difference_in_changes_between_members_as_percent_of_their_mean_size": 72.0}, "r²SCAN+rVV10 against DD-RSH-CAM": {"on_each_member's_sign": {"agree": 2, "disagree": 0}, "on_each_pair's_order": {"agree": 1, "disagree": 0}, "mean_difference": -0.105, "mean_absolute_difference_as_percent_of_the_mean_size": 25.9, "mean_absolute_difference_in_changes_between_members_as_percent_of_their_mean_size": 31.3}}}, {"quantity": "formation energy from the elements at 0 K, with the Fermi level in mid-gap, in eV", "methods_and_checks": ["The guest comes from its element at 0 K, and any atom that it replaces returns to its own, so no compound limits their chemical potentials. The Fermi level is in the middle of HSE06's gap, and each method has its own lowest charge there. The elements have r²SCAN's structures and magnetic orders in each method, but for weak moments and moves worth under 0.05 eV, and any change that r²SCAN found in a larger supercell is added in each. Unless it's noted otherwise, the r²SCAN and rev-vdW-DF2 values are VASP's, shifted by our DFT code's difference from it on single points in r²SCAN. The HSE06 value comes from the same code and supercells as its levels, with no dispersion forces. The rev-vdW-DF2 value comes from single points in VASP on r²SCAN's structures and spins, at each charge within 0.5 eV of the lowest in r²SCAN. HSE06's and rev-vdW-DF2's formation energies haven't been checked against measurements."], "members": [{"member": "ZnO (P6_3mc)", "r²SCAN": 0.53, "HSE06": 0.61, "rev-vdW-DF2": 0.3}, {"member": "ZnInGaO4 (R3m)", "r²SCAN": 0.75, "rev-vdW-DF2": 0.5}, {"member": "ZnTe (F-43m)", "r²SCAN+rVV10": -0.86, "HSE06": -0.69, "rev-vdW-DF2": -0.85}, {"member": "ZnSe (F-43m)", "r²SCAN": -0.45, "HSE06": -0.26, "rev-vdW-DF2": -0.48}, {"member": "MgZn7Se8 (F-43m)", "r²SCAN": -0.42, "HSE06": -0.23, "rev-vdW-DF2": -0.43}, {"member": "Zn2SnO4 (P4_122)", "r²SCAN": 0.31, "HSE06": 0.34, "rev-vdW-DF2": 0.08}, {"member": "MgZn3Se4 (P-43m)", "r²SCAN": -0.36, "HSE06": -0.17, "rev-vdW-DF2": -0.37}, {"member": "Zn4SeS3 (P-43m)", "r²SCAN": -0.44, "HSE06": -0.29, "rev-vdW-DF2": -0.51}, {"member": "MgZnSe2 (P-4m2)", "r²SCAN+rVV10": -0.35, "HSE06": -0.13, "rev-vdW-DF2": -0.34}, {"member": "MgZnO2 (Pmc2_1)", "r²SCAN": 0.65, "HSE06": 0.72, "rev-vdW-DF2": 0.44}, {"member": "ZnS (F-43m)", "r²SCAN": -0.44, "HSE06": -0.31, "rev-vdW-DF2": -0.53}], "agreement": {"margin": 0.1, "all methods": {"on_each_member's_sign": {"agree": 10, "disagree": 0, "too_close_to_tell": 1}, "on_each_pair's_order": {"agree": 40, "disagree": 0, "too_close_to_tell": 13}}, "HSE06 against rev-vdW-DF2": {"on_each_member's_sign": {"agree": 9, "disagree": 0, "too_close_to_tell": 1}, "on_each_pair's_order": {"agree": 35, "disagree": 0, "too_close_to_tell": 10}, "mean_difference": 0.228, "mean_absolute_difference_as_percent_of_the_mean_size": 52.7, "mean_absolute_difference_in_changes_between_members_as_percent_of_their_mean_size": 10.7}, "r²SCAN against rev-vdW-DF2": {"on_each_member's_sign": {"agree": 8, "disagree": 0, "too_close_to_tell": 1}, "on_each_pair's_order": {"agree": 25, "disagree": 0, "too_close_to_tell": 11}, "mean_difference": 0.126, "mean_absolute_difference_as_percent_of_the_mean_size": 31.0, "mean_absolute_difference_in_changes_between_members_as_percent_of_their_mean_size": 23.9}, "r²SCAN+rVV10 against rev-vdW-DF2": {"on_each_member's_sign": {"agree": 2, "disagree": 0}, "on_each_pair's_order": {"agree": 1, "disagree": 0}, "mean_difference": -0.01, "mean_absolute_difference_as_percent_of_the_mean_size": 1.7, "mean_absolute_difference_in_changes_between_members_as_percent_of_their_mean_size": 0.0}}}]}